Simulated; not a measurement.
{"formula": "BiB3O6", "space_group": "C2", "property": "spin–orbit splittings at the band edges", "method": {"name": "r²SCAN with spin–orbit coupling", "program": "dft", "known_error": "In our tests on 11 semiconductors with no atom heavier than tellurium, r²SCAN's split-off energies were typically 5% under the measured ones (in Carrier and Wei, arXiv:cond-mat/0403409), while its gaps are usually too narrow, and its spin splittings have had only one test against measurement (Sakano et al., arXiv:1205.3005)."}, "notes": ["The bands, and so the gap, were made self-consistent with spin–orbit coupling, with no atom moved.", "Coordinates of k are in the reciprocal axes of the conventional cell.", "The remaining notes are on the crystal's structure and ground state.", "A real form can lie above another if it is made at high pressure or temperature. DFT can also misrank two forms, as r²SCAN puts rutile above anatase, and hcp Co above bcc.", "With spin–orbit coupling a gap in r²SCAN is usually too narrow, so it needn't be nearer the real one than the gap without."], "values": {"r²SCAN_gap_without_the_coupling_eV": 4.42, "r²SCAN_gap_with_the_coupling_eV": 4.0, "valence_top_at": "near k = (0.89, 0, −0.35)", "conduction_bottom_at": "near k = (0, 0.11, 0.5)", "valence_spin_splitting_meV": 55, "valence_spin_splitting_coefficient_α_eV_Å": 0.37, "conduction_spin_splitting_meV": 190, "conduction_spin_splitting_coefficient_α_eV_Å": 0.69}, "measured": ["Measured: band gap 4.55 eV (single crystal)."], "structure": {"cell": {"a": 7.09, "b": 5.079, "c": 6.546, "beta": 105.24}, "sites": [["Bi", "2a", 0, 0, 0], ["B", "2b", 0, 0.7148, 0.5], ["B", "4c", 0.2485, 0.5587, 0.3051], ["O", "4c", 0.0928, 0.8897, 0.6829], ["O", "4c", 0.1478, 0.5491, 0.4519], ["O", "4c", 0.2084, 0.7034, 0.1227]], "relaxed_in": "r²SCAN", "starting_structure": "a measured one from the Crystallography Open Database"}, "ground_state": {"method": "r²SCAN", "program": "dft", "energy_above_hull_meV_per_atom": 12, "magnetic_order": "none"}, "notes_on_the_results": {"notes": ["Without the coupling, neither edge is a threefold level that lies clear of the other bands, so no split-off energy is given.", "Spins at the valence edge: the band's two branches lie 55 meV apart. The edge lies 0.159 Å⁻¹ from the zone-boundary point k = (1, 0, −0.5), where time reversal makes them meet, and 17 meV higher than the band there. Near that point they part by 2αk, with a linear coefficient α of 0.37 eV Å roughly along [1 0 0] and next to nothing across it. The edge's offset is partly in a direction with less splitting, and parts the levels only as 0.084 Å⁻¹ would at the largest α. The spins keep mostly to one axis, roughly along [2 0 −3]. Their component along it makes up 99% of their squared length, with each direction of k weighted by its splitting squared. Rashba's pattern makes up 23% of the spins' squared length, with the same weights.", "Spins at the conduction edge: the band's two branches lie 188 meV apart. The edge lies 0.138 Å⁻¹ from the zone-boundary point k = (0, 0, 0.5), where time reversal makes them meet, and 42 meV lower than the band there. Near that point they part by 2αk, with a linear coefficient α of 0.69 eV Å along [0 1 0], 0.60 roughly along [3 0 1], and 0.10 at right angles to both. The spins turn the opposite way to k as k goes round the point, in Dresselhaus's pattern. Their component along any one axis makes up at most 58% of their squared length, with each direction of k weighted by its splitting squared. Rashba's pattern makes up 12% of the spins' squared length, with the same weights.", "The remaining notes are on the crystal's structure and ground state.", "The crystal lies 12 meV per atom above another structure of this formula, one from the Materials Project in space group Pca2_1.", "Without spin–orbit coupling, a wide gap in r²SCAN of an oxide of Bi is typically within about 10% of the measured edge of absorption."]}, "run_times": {"this_property": ["r²SCAN+SOC single point with band energies (10 atoms, 96 k-points, with a search for the band edges over many further k-points): 19 s on 16 vCPUs (Intel Xeon)."]}}